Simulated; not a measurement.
{"formula": "Ac2MgNpS6", "space_group": "P2_1/c", "property": "magnetic ground state among collinear orders", "method": {"name": "r²SCAN+rVV10", "program": "dft", "known_error": "On compounds of Ce, Yb and the actinides in our tests, it told rightly whether a magnet has a net moment or is an antiferromagnet in 29 of 41, and gave moments to 30 of 43 that have no magnetic order."}, "notes": ["The moments are spins alone, and a site's is that within a sphere whose radius is about 0.4 of its atom's shortest bond.", "The values with spin–orbit coupling rest on a further run, with no atom moved and the spins started along c. All the others leave it out. A small change in an actinide's spin doesn't show that the coupling matters little.", "A partly filled 5f shell has several states in r²SCAN, and a calculation can end in one that is up to 0.1 eV per atom above the lowest, with another gap and another ranking of the magnetic orders.", "The moments on neptunium are the spins alone, without the orbital moment, which opposes the spin and is usually as large or larger. The real moments on neptunium, and their order, may be quite different, or they may vanish.", "r²SCAN puts the filled 5f levels of neptunium too high and the empty ones too low, so the real gap may be much wider than r²SCAN's.", "With spin–orbit coupling a gap in r²SCAN+rVV10 is usually too narrow, so it needn't be nearer the real one than the gap without."], "caution": "Some of these results are doubtful; see the notes after them.", "structure": {"cell": {"a": 6.796, "b": 7.411, "c": 11.899, "beta": 123.79}, "sites": [["Mg", "2a", 0, 0, 0], ["Ac", "4e", 0.2191, 0.0866, 0.7485], ["Np", "2d", 0.5, 0, 0.5], ["S", "4e", 0.1258, 0.1933, 0.4448], ["S", "4e", 0.2575, 0.6891, 0.4453], ["S", "4e", 0.3538, 0.03, 0.2431]], "relaxed_in": "r²SCAN+rVV10", "starting_structure": "a calculated one from the Alexandria database"}, "values": {"magnetic_order": "ferromagnetic", "kind_of_order_is_decided_in_this_method": true, "net_moment_μB_per_formula_unit": 3.0, "magnetisation_T": 0.14, "site_moments_μB": {"Np": 2.9}, "with_spin_orbit": {"sizes_of_spin_moments_μB": {"Np": 2.74}, "net_spin_moment_μB_per_formula_unit": 2.87}, "without_it_on_the_same_k_points": {"sizes_of_spin_moments_μB": {"Np": 2.9}, "net_spin_moment_μB_per_formula_unit": 3.0}, "list_of_orders": [{"order": "parallel spins", "energy_meV_per_magnetic_atom": 0}, {"order": "spins opposed in all of the Np–Np pairs at 6.80 Å, all at 7.01 Å and none at 7.41 Å", "energy_meV_per_magnetic_atom": 0.5}, {"order": "spins opposed in none of the Np–Np pairs at 6.80 Å, half at 7.01 Å and none at 7.41 Å", "energy_meV_per_magnetic_atom": 0.6}, {"order": "spins opposed in all of the Np–Np pairs at 6.80 Å, half at 7.01 Å and none at 7.41 Å", "energy_meV_per_magnetic_atom": 0.6}]}, "ground_state": {"method": "r²SCAN+rVV10", "program": "dft", "energy_above_hull_meV_per_atom": 52}, "notes_on_the_results": {"notes": ["By their coarse meshes of k-points, the list's energies can be several meV off.", "The lowest orders that were compared lie within 1 meV per magnetic atom of each other, so in this method the crystal would order only below about 10 K, if at all, unless other pairs of spins couple more strongly.", "This is the lowest state found from nine collinear starts. The list's distances and energies, per Np, are from rougher runs with fewer k-points, on the structure relaxed from parallel spins. With the full k-points, and relaxed only where that promised a gain, the best other state lies 0.6 meV per Np higher. The list leaves out further states, from +0.7 up."]}}